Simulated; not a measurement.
{"formula": "C4H9Br2NO2", "space_group": "P2_12_12_1", "property": "orbital make-up of the electronic states", "method": {"name": "r²SCAN+rVV10, with Löwdin's projections of the states", "program": "our DFT code", "known_error": "In our tests on 61 crystals, our DFT code and VASP agreed within 0.05 eV on a centre and 1 point on a share nine times in ten, but another choice of orbitals often changes a share by 10 to 60% of itself, and typically moves a centre by 0.1 eV, or by 0.3 for an early metal's d and 0.7 for a metal's p."}, "notes": ["Our DFT code projects the states on free atoms' orbitals, made orthogonal by Löwdin's method, and our own script averages over energy, so counts and shares are approximate.", "A shell's centre is the mean energy of the middle 80% of its filled states, over all its element's atoms, and its marks are the means around their 10% and 90% points. Its count includes its share of the bonds, so a formally empty shell has one too.", "What a shell has below the lowest energy that is counted, as in the 2s bands of N, O and F, is left out, so its count can be short.", "Energies are from the valence-band top, and states are counted down to −12 eV. A shell may have gaps between its marks, so its centre is a mean and needn't be a level. Weight in a distant band can pull a mark far out, and the centre too.", "The shares of the highest filled and the lowest empty state are means over any states that are degenerate with them. Those within 0.3 eV can differ, since a flatter band nearby can outweigh that state.", "The rest of the states lies in shells that aren't named, such as most elements' outer s, or in no orbital, as between the atoms.", "These states are calculated without spin–orbit coupling, which would split Br 4p.", "The remaining notes are on the crystal's structure and ground state.", "In a crystal of molecules, the gap in r²SCAN+rVV10 was typically 35 to 45% narrower than by G₀W₀ in our tests."], "values": {"filled_shells": {"C 2p": {"electrons_per_atom": 2.6, "centre_eV": -5.4, "lower_mark_eV": -8.9, "upper_mark_eV": -2.7}, "H 1s": {"electrons_per_atom": 0.6, "centre_eV": -5.73, "lower_mark_eV": -9.3, "upper_mark_eV": -2.4}, "O 2p": {"electrons_per_atom": 4.3, "centre_eV": -3.86, "lower_mark_eV": -7.5, "upper_mark_eV": -1.2}, "N 2p": {"electrons_per_atom": 3.9, "centre_eV": -7.42, "lower_mark_eV": -9.0, "upper_mark_eV": -4.2}, "Br 4p": {"electrons_per_atom": 5.4, "centre_eV": -0.72, "lower_mark_eV": -3.2, "upper_mark_eV": -0.1}}, "shares_within_0.3_eV_of_the_valence_band_top_percent": {"Br 4p": 92, "N 2p": 3, "C 2p": 1, "H 1s": 1, "O 2p": 1, "the rest": 1}, "shares_within_0.3_eV_of_the_conduction_band_bottom_percent": {"C 2p": 48, "O 2p": 26, "Br 4p": 9, "H 1s": 5, "the rest": 13}, "shares_of_the_highest_filled_state_percent": {"Br 4p": 94, "N 2p": 3, "C 2p": 2, "H 1s": 1, "the rest": 1}, "shares_of_the_lowest_empty_state_percent": {"C 2p": 48, "O 2p": 25, "Br 4p": 9, "H 1s": 4, "the rest": 14}}, "structure": {"cell": {"a": 5.163, "b": 11.712, "c": 13.793}, "sites": [["C", "4a", -0.0039, 0.1505, 0.2001], ["C", "4a", 0.0878, 0.5293, 0.2799], ["C", "4a", 0.1511, 0.7967, 0.9282], ["C", "4a", 0.2113, 0.191, 0.2666], ["H", "4a", 0.0614, 0.6341, 0.4478], ["H", "4a", 0.0361, 0.3298, 0.5951], ["H", "4a", 0.1426, 0.704, 0.9359], ["H", "4a", 0.1061, 0.2523, 0.0823], ["H", "4a", 0.1736, 0.705, 0.2887], ["H", "4a", 0.157, 0.52, 0.2059], ["H", "4a", 0.2106, 0.8372, 0.9955], ["H", "4a", 0.2321, 0.5014, 0.3322], ["H", "4a", 0.2456, 0.875, 0.5827], ["O", "4a", 0.0891, 0.7673, 0.7369], ["O", "4a", 0.1517, 0.1734, 0.3584], ["N", "4a", 0.0817, 0.1661, 0.0987], ["Br", "4a", 0.0947, 0.4337, 0.0217], ["Br", "4a", 0.206, 0.9242, 0.2094]], "relaxed_in": "r²SCAN+rVV10", "starting_structure": "a measured one from the Crystallography Open Database"}, "ground_state": {"method": "r²SCAN+rVV10", "program": "our DFT code", "energy_above_hull_meV_per_atom": 190, "magnetic_order": "none"}, "run_times": {"this_property": ["Our DFT code, r²SCAN+rVV10 single point with density of states (72 atoms, 45 k-points, 220-point k-mesh for the density of states): 5.0 min on 16 vCPUs (Intel Xeon)."]}}